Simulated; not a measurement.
{"formula": "IrPt4", "space_group": "I4/m", "property": "Bader charges", "method": {"name": "r²SCAN, with Bader's analysis of the density", "program": "our DFT code", "known_error": "In our tests on over 100 crystals, our DFT code's and VASP's mean charges of an element differed by 0.01 e in the median, and by about 0.3 e at most, in perchlorates, where our DFT code's match a calculation with all the electrons."}, "notes": ["A Bader charge is not an oxidation state: in a salt it's usually smaller, and in an alloy it also counts how the atoms share the space.", "Our own script averages the atoms' charges, and gives any maximum of the density on a bond between two like atoms of a non-metal or metalloid to those atoms.", "Electrons between the atoms, as in an electride, count as an atom's unless the density has a maximum there.", "The values leave out spin–orbit coupling."], "caution": "The crystal's structure or ground state is in some doubt; see the notes after the results.", "values": {"mean_charges_e": {"Ir": 0.18, "Pt": -0.05}, "mean_basin_volumes_Å3": {"Ir": 14.8, "Pt": 15.1}}, "structure": {"cell": {"a": 6.196, "c": 3.922}, "sites": [["Ir", "2a", 0, 0, 0], ["Pt", "8h", 0.2025, 0.3992, 0]], "relaxed_in": "r²SCAN", "starting_structure": "a calculated one from the Alexandria database"}, "ground_state": {"method": "r²SCAN", "program": "our DFT code", "energy_above_hull_meV_per_atom": 50, "magnetic_order": "none"}, "notes_on_the_results": {"notes": ["The remaining notes are on the crystal's structure and ground state.", "Another structure of this formula, one from Alexandria in space group R-3m, lies 19 meV per atom below the crystal."]}, "run_times": {"this_property": ["Our DFT code, r²SCAN single point with Bader charges (5 atoms, 1,215 k-points): 18 s on 4 vCPUs (Intel Xeon)."]}}